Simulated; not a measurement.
{"formula": "V2O2F3", "space_group": "Cc", "property": "refractive index and optical absorption", "method": {"name": "r²SCAN+U by independent particles, moved to HSE06's gap, without excitons, local fields, phonons or spin–orbit coupling", "program": "dft", "known_error": "We have no test on magnets, and in our tests on 54 other crystals with direct gaps over 1.2 eV, it missed the refractive index measured below the gap by 3% on average."}, "notes": ["HSE06 can hold up moments and open a false gap in a compound that is really a metal, as many with one d electron or a mixed valence are.", "The onsets share the error of HSE06's gap. In our tests on seven magnetic oxides of Ti or V, HSE06's gap was 0.9 to 2.2 eV wider than the measured one.", "The remaining notes are on the crystal's structure and ground state.", "In our tests on five chlorides and bromides, the gap in r²SCAN with a U was up to 1.5 eV too narrow. We have tested no fluoride, whose gap may be several eV too narrow.", "r²SCAN+U can choose the wrong magnetic order, or give one to a crystal that really has none."], "caution": "Some of these results are doubtful; see the notes after them.", "structure": {"cell": {"a": 9.677, "b": 5.036, "c": 7.126, "beta": 110.75}, "sites": [["V", "4a", 0, 0.0128, 0], ["V", "4a", 0.0907, 0.4866, 0.2395], ["O", "4a", 0.0036, 0.1676, 0.2675], ["O", "4a", 0.0794, 0.3133, 0.9754], ["F", "4a", 0.1736, 0.1841, 0.656], ["F", "4a", 0.2947, 0.389, 0.3687], ["F", "4a", 0.4174, 0.1865, 0.0814]], "relaxed_in": "r²SCAN+U (U = 1 eV on V)", "starting_structure": "a calculated one from the Alexandria database"}, "values": {"refractive_index_at_long_wavelengths": 2.22, "electronic_permittivity": 4.93, "refractive_index_at_589_nm": 3.15, "refractive_index_at_589_nm_by_polarisation": {"nearly perpendicular to the bc plane": 1.93, "at 6° from c": 3.26, "along b": 3.92}, "birefringence_at_long_wavelengths": 0.688, "birefringence_at_589_nm": 1.997, "abbe_number": null, "onset_of_direct_absorption_at_1_per_μm_eV": 2.12, "onset_above_band_gap_eV": 0.01, "onset_of_direct_absorption_at_10_per_μm_eV": 2.25, "direct_absorption_at_589_nm_per_μm": 0, "efficiency_of_an_ideal_solar_cell_0.5_μm_thick_by_direct_absorption_percent": 20.1}, "ground_state": {"method": "r²SCAN+U", "program": "dft", "energy_above_hull_meV_per_atom": 40, "magnetic_order": "antiferromagnetic"}, "notes_on_the_results": {"notes": ["Every transition is moved up by 1.14 eV, which makes the least direct gap 2.12 eV, as in HSE06. That is also its band gap, to within 0.02 eV.", "The transition across r²SCAN+U's least direct gap is weak: its Kane energy 2|p|²/m is 0.04 eV, as a mean over polarisations. No transition at that point up to 3.0 eV higher has a mean Kane energy of 1 eV.", "Some polarisation reaches 1 per μm at 2.12 eV, and at 2.33 eV all of them do, a spread of 0.21 eV. The first polarisation lies along b and the last perpendicular to the bc plane, 90° apart.", "Up to 9 eV, the mean ε₂, smoothed by 0.1 eV, has peaks of 8.8 at 2.4 eV, 2.7 at 6.1 eV and 3.1 at 7.2 eV.", "The mean index doesn't rise from 656 nm to 486, where it is 2.66 and 2.32, so it has no Abbe number.", "Sunlight (AM1.5G) offers 12.3 mA/cm² above the band gap of 2.11 eV, of which a film 500 nm thick on a mirror, with no reflection at its front, absorbs 12.1. With only the radiative loss of a perfect absorber with that gap, a film's efficiency would be 20.1%. That is as uncertain as the absorption near the edge.", "The shift exceeds the gap that it corrects, so the strength of the absorption near the edge is uncertain. Where that absorption is strong, the index is uncertain too, even at long wavelengths. In a magnet one shift for all transitions is crude, and those within an ion's own shell, which colour many such crystals, are missing.", "The remaining notes are on the crystal's structure and ground state.", "Another structure of this formula, one built by analogy with a form of Nb₂O₂F₃, in space group C2/c, lies 29 meV per atom below the crystal."]}, "run_times": {"this_property": ["HSE06 single point with band energies (28 atoms, 24 k-points, bands at 10 k-points, spin-polarised): 1.8 min on 16 vCPUs (AMD EPYC).", "r²SCAN+U single point with independent-particle optics (28 atoms, 120 k-points, 30-point k-mesh for the optics, 233 bands, k·p interpolation between the k-points, spin-polarised): 53 s on 16 vCPUs (AMD EPYC).", "r²SCAN+U single point with independent-particle optics (28 atoms, 120 k-points, 1 k-point for the optics, 75 empty bands, spin-polarised): 91 s on 16 vCPUs (AMD EPYC).", "Together these used 67 vCPU-minutes."]}}